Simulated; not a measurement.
{"formula": "Fe2MnSi", "space_group": "P4/mmm", "property": "relaxed structure and formation energy", "method": {"name": "r²SCAN", "program": "dft", "known_error": "On magnetic metals in our tests, it missed measured formation enthalpies by 0.08 eV per atom and volumes by 2% on average. Its competing phases and elements may have used any of our builds. Put on one zero, their energies agreed within 0.13 meV per atom in nine of ten, but about one magnetic run in fifty ended in another state."}, "notes": ["A learned potential took the relaxation's first steps, and DFT finished it. No distortion of lower symmetry was looked for, except any that an order of spins or orbitals brings, so the crystal may be unstable against one.", "The hull is built from a list of measured and predicted phases of these elements, in the same method. Most of those were relaxed by a learned potential and then loosely by DFT, which in a few left the potential's cell as it was.", "In our tests the cohesive energies of 22 transition metals missed by 0.4 eV per atom on average, and a compound carries its elements' errors in proportion.", "The states at the Fermi level are averaged over about 0.1 eV.", "r²SCAN puts the magnetic metals Cr, Fe and Co too low in energy beside many of their compounds, so one that has been made can seem unstable, most of all where that element is among its competing phases. In our tests, the formation energies of CoSb, Co₂P, Zr₂Co, HfCo₂, FeGe, FeSi and Cr₃Si lay about 0.1 to 0.2 eV per atom above measured ones, but those of Pt's alloys with Cr or Fe (CrPt₃, FePt, FePt₃ and Fe₃Pt) lay about as far below.", "r²SCAN can give a metal moments that are too large, or that the real one lacks, and can choose the wrong order."], "values": {"formation_energy_eV_per_atom": -0.224, "energy_above_hull_meV_per_atom": 41, "cohesive_energy_eV_per_atom": 4.53, "band_gap_eV": 0.0, "states_at_fermi_level_per_eV_per_atom": 0.3, "unenhanced_sommerfeld_coefficient_mJ_per_K2_per_mol_of_atoms": 0.71, "density_g_per_cm3": 6.94, "volume_Å3_per_atom": 11.64, "magnetic_order": "ferromagnetic", "kind_of_order_is_decided_in_this_method": true, "net_moment_μB_per_formula_unit": 7.22, "dimensions_of_bonding": 3, "is_polar": false, "nearest_neighbours_Å": {"Fe–Fe": 2.5, "Mn–Si": 2.5}, "neighbours": {"Fe": "4 Fe at 2.50 Å, 4 Mn at 2.57 Å and 4 Si at 2.57 Å [cuboctahedron]", "Mn": "4 Si at 2.50 Å and 8 Fe at 2.57 Å [cuboctahedron]", "Si": "4 Mn at 2.50 Å and 8 Fe at 2.57 Å [cuboctahedron]"}, "shortest_distances_of_other_pairs_Å": {"Mn–Mn": 3.54, "Si–Si": 3.54}, "lowest_mixture_of_other_formulas": [{"formula": "MnFeSi", "space_group": "Pnma", "share_of_atoms": 0.618, "formation_energy_eV_per_atom": -0.352, "structure_is_by_analogy": true}, {"formula": "Fe10Si", "space_group": "C2/m", "share_of_atoms": 0.324, "formation_energy_eV_per_atom": -0.097, "structure_is_by_analogy": true}, {"formula": "Mn3Si", "space_group": "I4/mmm", "share_of_atoms": 0.059, "formation_energy_eV_per_atom": -0.283, "structure_is_from": "our own calculations"}], "energy_above_that_mixture_meV_per_atom": 41}, "measured": ["Measured on Fe2MnSi (L21, Fm-3m): saturation moment per atom 0.44 μB (spontaneous magnetisation at 4.2 or 5 K).", "Measured on MnFe2Si (Fm-3m): saturation moment per atom 0.55 μB (polycrystal, 3 K, vibrating sample magnetometry).", "Measured on MnFe2Si (Fm-3m): saturation moment per atom 0.4625 μB (2 K, spontaneous magnetization).", "Measured on MnFe2Si (Fm-3m): volume 10.92 Å³/atom (diffraction)."], "structure": {"cell": {"a": 3.536, "c": 3.724}, "sites": [["Fe", "2e", 0, 0.5, 0.5], ["Mn", "1a", 0, 0, 0], ["Si", "1c", 0.5, 0.5, 0]], "relaxed_in": "r²SCAN", "before_relaxation": {"source": "a calculated one from the Alexandria database", "space_group": "P4/mmm", "cell": {"a": 3.566, "c": 3.606}, "sites": [["Fe", "2e", 0, 0.5, 0.5], ["Mn", "1a", 0, 0, 0], ["Si", "1c", 0.5, 0.5, 0]]}}, "notes_on_the_results": {"notes": ["The formation energy is relative to ferromagnetic bcc Fe, antiferromagnetic δ-Mn (lower in r²SCAN than its usual form) and diamond Si.", "Another structure of this formula, one built by analogy with a form of Fe₂CoSi, in space group F-43m, lies 38 meV per atom above the crystal.", "Another structure of this formula, one from the Materials Project in space group Fm-3m, lies 44 meV per atom above the crystal."]}, "run_times": {"relaxation_and_ground_state": ["The learned potential PET-OMat, first guess at the structure, which DFT may not use (4 atoms): 13 s on 4 vCPUs (AMD EPYC).", "r²SCAN single point, 18 runs: from 4 s (4 atoms, 896 k-points, light settings) to 20 s (8 atoms, 448 k-points, spin-polarised, light settings) on 4 vCPUs (AMD EPYC), summing to 3.2 min.", "r²SCAN single point, 2 runs (8 atoms, spin-polarised, light settings): 6 s (8×8×8 k-mesh) and 6 s (432 k-points) on 16 vCPUs (AMD EPYC).", "r²SCAN relaxation (4 atoms, 864 k-points, spin-polarised, 7 steps): 18 s on 4 vCPUs (AMD EPYC).", "r²SCAN relaxation, 4 runs (spin-polarised): from 10 s (4 atoms, 784 k-points, 7 steps) to 14 s (4 atoms, 4,394 k-points, 4 steps) on 16 vCPUs (AMD EPYC), summing to 49 s.", "r²SCAN single point with band energies (4 atoms, 4,394 k-points, bands at 382 k-points, spin-polarised): 13 s on 16 vCPUs (AMD EPYC).", "Together these used 35 vCPU-minutes."]}}